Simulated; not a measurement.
{"formula": "Ag14InSb", "space_group": "Amm2", "property": "Mössbauer parameters", "of": {"nucleus": "121Sb"}, "method": {"name": "r²SCAN", "program": "dft", "known_error": "In our tests its isomer shifts missed 16 measured ones by 0.5 mm/s on average, and its quadrupole couplings missed 83 measured ones of various elements, three of them Sb's, by 10% in the median."}, "notes": ["The parameters are for atoms at rest. Velocities are for the γ ray of 37.13 keV. The coupling is eQVzz, for the ground level's tabulated quadrupole moment Q of −543 mb (Stone, IAEA, INDC(NDS)-0833, 2021).", "The isomer shift is against InSb, from the density at the nucleus by a straight line that is fitted to the measured shifts of 16 sites. In our tests that line put InSb itself at +0.47 mm/s, and not at zero. How well it ranks similar crystals hasn't been tested.", "Spin–orbit coupling is left out, which can move the gradients at and beside In and Sb. In our tests it moved some heavy elements' by next to nothing, and Bi's in Bi₂Se₃ by over half."], "caution": "Some of these results are doubtful; see the notes after them.", "values": {"sites": {"Sb": {"isomer_shift_mm_per_s": -2.08, "quadrupole_coupling_mm_per_s": 1.19, "Vzz_1e21_V_per_m2": -2.71, "asymmetry": 0.78, "Vzz_axis": "along a"}}}, "structure": {"cell": {"a": 9.574, "b": 6.015, "c": 10.105}, "sites": [["Ag", "2a", 0, 0, 0], ["Ag", "2a", 0, 0, 0.4993], ["Ag", "4c", 0.2439, 0, 0.1684], ["Ag", "4c", 0.2457, 0, 0.6691], ["Ag", "4d", 0, 0.2495, 0.7483], ["Ag", "4e", 0.5, 0.2489, 0.0862], ["Ag", "8f", 0.2413, 0.247, 0.9215], ["In", "2b", 0.5, 0, 0.8356], ["Sb", "2b", 0.5, 0, 0.3381]], "relaxed_in": "r²SCAN", "starting_structure": "a calculated one from the Alexandria database"}, "ground_state": {"method": "r²SCAN", "program": "dft", "energy_above_hull_meV_per_atom": 57, "magnetic_order": "none"}, "notes_on_the_results": {"notes": ["At Sb, a coarser mesh of k-points changes the quadrupole coupling by 0.15 mm/s.", "By Löwdin's projections, Sb's valence shell holds 1.76 s and 3.71 p electrons, of which the p orbital along the axis of Vzz holds 1.32 electrons, and the two across it 1.20 each on average. These counts move charge from anions to cations, so they compare only between sites with like neighbours, and to about 0.03 electron. In our tests an imbalance of under 0.2 electron followed the gradient poorly. In a few test crystals an s electron was worth about −19 mm/s of shift, and a p electron +1."]}, "run_times": {"this_property": ["r²SCAN single point with electric field gradients, 2 runs (16 atoms): 53 s (288 k-points) and 57 s (640 k-points) on 16 vCPUs (Intel Xeon).", "r²SCAN single point (16 atoms, 864 k-points): 95 s on 16 vCPUs (Intel Xeon).", "Together these used 55 vCPU-minutes."]}}